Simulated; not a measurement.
{"molecule": "IrMe3", "what": "The cross section and rate for the ionisation of trimethyliridium by electrons, with its polarisability, in the gas", "formula": "C3H9Ir", "ligands": {"Me": "methyl"}, "about": "Each species is calculated as one molecule in vacuum, in its lowest form found. Molecules are chosen to fill series, and some have never been made.", "series": ["The ions of MMe3, in the gas", "The ions of IrX3, in the gas", "The ions of IrMeₙ, in the gas", "The ions of IrMe₃₋ₙFₙ, in the gas", "The ions of IrMe₃₋ₙClₙ, in the gas"], "method": {"structure": "The lowest form found of the neutral, a singlet, from starts that the learned potential OrbMol-v2 proposed. It was relaxed in ωB97X-D3(BJ), in PySCF.", "cross_section": "The binary-encounter-Bethe (BEB) model of Kim and Rudd (Phys. Rev. A 50, 3954), a formula with no fitted constant, on the binding and kinetic energies of Hartree–Fock orbitals from PySCF 2.15.1. Those are in def2-TZVP. The level with the largest share (97%) of the orbital that ωB97X-D3(BJ)'s ion lacks is moved to ωB97M-V's vertical ionisation energy, as is any that lies above that, and the others keep Hartree–Fock's energies, which are often too deep. The rates depend strongly on those levels, so they're rougher than the peak. It's the total over all the ions that a collision gives, but leaves out excitation followed by autoionisation. Orbitals of like energies are listed together. Atoms beyond Ne have that basis uncontracted, and SBKJC core potentials, after Huo and Kim (Chem. Phys. Lett. 319, 576). Ionisation from those cores is left out.", "on_G₀W₀'s_levels": "The same sum, on ωB97X-D3(BJ)'s orbitals in that basis, with their binding energies from PySCF's G₀W₀ (density-fitted, by analytic continuation), and with no level moved. Each estimates a band of the photoelectron spectrum, without spin–orbit coupling, though beyond about 20 eV a real band often breaks up into satellites. Levels that DFT puts deeper than 40 eV only keep DFT's energies, and are marked so. A level's make-up is Löwdin's, in the free atoms' orbitals.", "dipole_and_polarisability": "ωB97M-V without its VV10 term, in PySCF, with all electrons in x2c-TZVPPall and diffuse functions. The polarisability is the electronic part alone, from the dipole in small static fields."}, "checks_against_measurements": ["On 1 measured peak cross section of a transition metal's compound, BEB on Hartree–Fock's levels is off by 0.30 Å² (2.0%), but that is too few to judge. BEB on G₀W₀'s levels is off by 9.7%.", "The rates, and the cross sections away from the peak, aren't checked.", "On 23 measured first photoelectron bands of transition metals' compounds (mostly closed shells), G₀W₀ is off by a mean of 0.25 eV (2.6%) and at most 0.7 eV, which passes the limit of 5% that was set beforehand. Their deeper levels aren't checked.", "On 16 measured polarisabilities (of hydrides, halides, three metallocenes and OsO4), ωB97M-V is off by a mean of 0.31 Å³ (3.6%), which passes the limit of 6% that was set beforehand, as do its trends. It had no case like this one, so this counts as unchecked."], "vertical_ionisation_energy_eV": {"ωB97M-V": 7.53, "PBE0-D3(BJ)": 7.45, "r²SCAN-D4": 7.4, "B2GP-PLYP-D3(BJ)": 7.57, "CCSD(T)": 7.64}, "Hartree–Fock_orbitals_[binding_eV,kinetic_eV,electrons]": [[9.4, 49.1, 2, "moved to the ionisation energy"], [10.0, 55.9, 4], [12.1, 32.2, 2], [12.1, 40.8, 4], [14.3, 26.3, 2], [14.7, 25.8, 4], [15.5, 27.5, 6], [24.8, 33.8, 6], [65.8, 59.9, 6], [113.2, 45.7, 2], [305.1, 436.0, 6]], "BEB_cross_section_Å²": {"8 eV": 0.0871, "10 eV": 0.483, "12 eV": 1.2, "15 eV": 2.92, "20 eV": 6.63, "30 eV": 11.6, "50 eV": 15.4, "70 eV": 16.1, "100 eV": 15.6, "200 eV": 12.3, "500 eV": 7.21, "1000 eV": 4.37}, "its_peak": {"eV": 72, "Å²": 16.1}, "BEB_rate_coefficient_for_Maxwellian_electrons_m³_per_s": {"kT = 2 eV": {"value": 7.3e-16, "with_the_methods'_highest_and_lowest_ionisation_energies": [7e-16, 7.8e-16]}, "kT = 3 eV": {"value": 4.6e-15, "with_the_methods'_highest_and_lowest_ionisation_energies": [4.5e-15, 4.7e-15]}, "kT = 5 eV": {"value": 2.5e-14, "with_the_methods'_highest_and_lowest_ionisation_energies": [2.5e-14, 2.6e-14]}, "kT = 10 eV": {"value": 1.2e-13, "with_the_methods'_highest_and_lowest_ionisation_energies": [1.2e-13, 1.2e-13]}}, "on_G₀W₀'s_levels": {"G₀W₀_levels_[binding_eV,kinetic_eV,electrons,make-up]": [[7.7, 50.0, 2, "79% Ir 5d"], [8.0, 55.4, 4, "85% Ir 5d"], [11.3, 42.7, 4, "49% C 2p, 42% Ir 5d"], [11.4, 30.4, 2, "69% C 2p"], [13.7, 26.8, 6, "58% C 2p, 38% H 1s"], [14.3, 26.9, 6, "54% C 2p, 31% H 1s"], [21.9, 34.8, 6, "53% C 2s, 39% H 1s"], [58.5, 60.4, 6, "98% Ir 5p", "DFT's"], [101.6, 46.7, 2, "96% Ir 5s", "DFT's"], [279.4, 435.6, 6, "99% C 1s", "DFT's"]], "BEB_cross_section_Å²": {"8 eV": 0.0579, "10 eV": 1.05, "12 eV": 2.17, "15 eV": 4.51, "20 eV": 8.8, "30 eV": 14.3, "50 eV": 18.2, "70 eV": 18.7, "100 eV": 17.9, "200 eV": 14.0, "500 eV": 8.11, "1000 eV": 4.89}, "its_peak": {"eV": 68, "Å²": 18.7}, "BEB_rate_coefficient_for_Maxwellian_electrons_m³_per_s": {"kT = 2 eV": 1.2e-15, "kT = 3 eV": 7e-15, "kT = 5 eV": 3.5e-14, "kT = 10 eV": 1.5e-13}, "agreement": "Its first level, at 7.67 eV, is 1% below ωB97M-V's vertical ionisation energy without its spin–orbit shift. Its peak is 17% above that on Hartree–Fock's levels, and its rate at kT = 3 eV is 53% above theirs."}, "in_ωB97M-V": {"dipole_moment_D": 0.2, "mean_polarisability_Å³": 12.7}, "atoms_in_ωB97X-D3(BJ)_Å": "Ir 0.000 0.000 0.000; C 0.103 -1.383 1.417; H -0.029 -2.412 1.046; H 1.090 -1.306 1.917; H -0.679 -1.172 2.176; C 1.363 -0.514 -1.345; H 2.368 -0.426 -0.885; H 1.314 0.202 -2.191; H 1.239 -1.537 -1.737; C -1.752 -0.279 -0.885; H -2.558 -0.052 -0.158; H -1.843 0.439 -1.727; H -1.898 -1.301 -1.272", "run_times": ["ωB97X-D3(BJ) relaxations of a neutral species, with its vibrations, and its single points in four functionals and with spin–orbit coupling, and its ions at that structure, its Hartree–Fock orbitals and its dipole in small fields, in PySCF (13 atoms): 354 s on 8 vCPUs (AMD EPYC).", "ωB97X-D3(BJ) single points of a neutral and its cation, with the neutral's Hartree–Fock orbitals and G0W0 levels, in PySCF (13 atoms): 25 s on 4 vCPUs (AMD EPYC)."]}